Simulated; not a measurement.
{"material": "amorphous As₁₅Sn₉Se₆₉Te₇", "family": "selector and phase-change alloys", "design": {"base": "Se", "second": "Sn", "second_percent": 9, "third": "Te", "third_percent": 7, "fourth": "As", "fourth_percent": 15}, "nominal_atomic_percent": {"As": 15.0, "Se": 69.0, "Sn": 9.0, "Te": 7.0}, "method": "One cell of this glass, which learned potentials quenched from the melt and DFT then relaxed. One cell's values scatter about the glass's. The melts were cooled under a load, which was chosen to bring six trial glasses near their measured densities. So fast a quench leaves more disorder than a real glass has, and the composition may really crystallise or unmix. The cells were relaxed in r²SCAN+rVV10 at one k-point, without spin, first by VASP and then more tightly by our DFT code, which moved this cell's atoms by up to 1.05 Å. The density, the neighbours, the spectrum and HSE06's levels are our DFT code's, of the cells as it left them. The moduli, the formation energy and any dielectric constant are VASP's, of the cells as VASP had left them. A cell counts as relaxed if no force is over 0.15 eV/Å. A learned potential proposes how the ions follow a strain or a field, and directions in which it slides are pinned. That can leave one cell's modulus a fifth too high. The moduli are Voigt's averages, an upper bound. Neighbours are counted within 0.4 Å of the sum of their covalent radii but not across four-membered rings, and their means are over the atoms. The mean bond length averages each kind of bond's median. The formation energy is from the elements' crystals and molecules, whose runs had their own cutoff and k-meshes, with no correction. The electrons' responses are plain r²SCAN's. The spectrum is our DFT code's, of independent electrons on a 2×2×2 mesh, with the empty bands raised by HSE06's shift. Tauc's line is fitted where α is 100,000 to 400,000 per cm. The index is at 1550 nm, from that spectrum alone. The index leaves out the defects' absorption, below the Tauc gap or under 0.25 eV in r²SCAN. From that cut up to the foot of the range of Tauc's fit, or to 0.2 eV above the cut if that is higher, ε₂ is capped by a curve of Tauc's form, (1 − cut/E)², which is scaled to meet the spectrum there, so that ε₂ falls to zero with no step. That shape is a choice. The cut, and the share of ε₂ that the cap keeps, are the whole glass's. A nearly gapless cell's index can be a fifth from the others'. In plain r²SCAN this cell's gap is 0.41 eV at Γ, but 0.25 eV on the spectrum's mesh, so a gap at Γ overstates its band gap.", "check_against_measurements": {"summary": "Against measurements on chalcogenide films and glasses, this method's mean error, and its root-mean-square error in a change, were: density 3% low and 4% (32 cases, and 1 with no value); Young's modulus 14% low and 20% (32 cases); index 7% high and 11% (18 cases); dielectric constant κ 4% high and 24% (8 cases, and 2 with no value); Tauc gap 22% low and 29% (27 cases). Over amorphous materials of all sorts, they were 1% high and 2% for 50 bond lengths, and 1% high and 13% for 53 coordination numbers. Between like materials the Tauc gap did no better than predicting no change. There were too few cases to judge dielectric constant κ. No formation energy or thermal conductivity was compared. The check didn't have the cap on the spectrum, or our DFT code's relaxation, spectra and levels, so the errors with those are untested.", "properties": {"density": {"bar": "met", "least_change_taken_as_resolved": "10%"}, "Young's modulus": {"bar": "missed, with an error in a change of 20%, against a bar of 13% and 44% for predicting no change", "least_change_taken_as_resolved": "22%"}, "refractive index": {"bar": "missed, with an error in a change of 11%, against a bar of 3.5% and 22% for predicting no change", "least_change_taken_as_resolved": "13%"}, "mean bond length": {"bar": "missed, with an error in a change of 2.7% among films, against a bar of 2% and 22% for predicting no change", "least_change_taken_as_resolved": "4%"}, "mean coordination number": {"bar": "missed, with an error in a change of 13% (15% among films), against a bar of 10% and 69% for predicting no change", "least_change_taken_as_resolved": "17%"}}, "failed": {"Tauc gap, between like materials": "an error in a change of 29%, against a bar of 9% and 24% for predicting no change"}}, "atoms_in_the_cell": {"As": 14, "Se": 67, "Sn": 9, "Te": 7}, "density_g_per_cm3": 4.686, "youngs_modulus_gpa": null, "mean_coordination": 2.371, "mean_bond_length_angstrom": 2.483, "formation_energy_ev_per_atom": -0.062, "refractive_index": 2.93, "tauc_gap_ev": 1.309, "bulk_modulus_gpa": null, "shear_modulus_gpa": null, "hse06_gap_between_levels_at_gamma_ev": 0.619, "failures": ["It gave no response to a field. As VASP had left it, its gap in r²SCAN is under 0.25 eV, which is too narrow for a finite field."], "structure_from_the_learned_potential": {"cubic_cell_side_angstrom": 14.413, "positions_angstrom": {"As": [[12.799, 1.715, 3.198], [1.048, 11.615, 12.212], [2.475, 11.52, 3.793], [13.305, 0.142, 12.647], [3.719, 8.991, 5.643], [9.284, 1.563, 12.467], [8.0, 12.475, 5.292], [8.185, 4.091, 2.171], [14.337, 4.861, 10.335], [13.962, 5.582, 2.121], [2.552, 9.217, 14.261], [4.427, 1.387, 12.17], [7.179, 11.348, 8.852], [4.354, 6.099, 7.743]], "Se": [[3.465, 7.837, 12.542], [5.007, 2.341, 2.365], [11.802, 11.368, 7.957], [3.333, 3.621, 3.4], [2.732, 13.812, 8.827], [6.45, 5.491, 1.339], [7.204, 5.985, 11.936], [3.733, 3.329, 13.373], [3.782, 5.153, 9.938], [3.119, 9.257, 3.25], [3.254, 5.898, 2.732], [6.134, 2.581, 10.924], [12.987, 12.307, 11.687], [8.781, 5.743, 3.795], [9.222, 4.85, 11.761], [0.549, 12.757, 0.853], [6.036, 9.385, 7.89], [14.119, 10.111, 3.895], [5.353, 4.445, 6.305], [7.01, 1.545, 7.387], [2.171, 0.881, 5.554], [7.814, 0.93, 10.691], [12.904, 0.232, 6.911], [1.956, 3.731, 9.623], [5.703, 8.327, 9.923], [8.202, 8.686, 0.454], [12.777, 11.978, 4.372], [2.289, 5.902, 6.577], [7.475, 1.856, 14.258], [5.577, 12.116, 10.448], [11.239, 0.427, 1.779], [8.169, 12.524, 2.031], [0.86, 2.788, 5.434], [9.747, 13.34, 9.308], [12.684, 7.368, 1.176], [6.494, 12.955, 7.145], [14.34, 6.532, 4.253], [0.302, 9.674, 13.429], [3.631, 11.316, 13.499], [11.508, 9.34, 11.259], [0.802, 0.44, 9.689], [4.348, 12.8, 2.819], [5.859, 0.244, 13.765], [1.219, 0.523, 12.027], [9.591, 7.676, 8.315], [12.313, 1.382, 10.833], [11.348, 6.166, 8.75], [8.776, 9.229, 4.284], [0.691, 7.13, 10.255], [10.07, 13.848, 13.232], [1.79, 6.052, 0.949], [10.475, 2.883, 8.38], [6.084, 9.717, 14.404], [8.732, 12.056, 12.444], [6.959, 2.491, 3.619], [6.444, 9.167, 4.014], [1.811, 8.196, 6.847], [9.189, 10.554, 6.182], [1.76, 10.666, 10.086], [13.432, 9.759, 7.544], [11.584, 3.742, 3.024], [9.735, 14.145, 5.211], [0.146, 4.641, 12.756], [14.411, 2.277, 1.448], [11.754, 10.672, 0.575], [3.553, 1.112, 7.463], [3.176, 11.263, 6.114]], "Sn": [[6.151, 4.206, 13.524], [12.585, 12.678, 1.938], [12.893, 8.103, 9.461], [12.263, 8.149, 3.793], [9.449, 0.731, 7.538], [12.427, 13.583, 9.314], [6.07, 11.024, 2.241], [4.065, 10.038, 11.162], [9.248, 11.0, 0.314]], "Te": [[1.695, 0.442, 1.815], [10.67, 6.036, 13.72], [13.157, 2.735, 7.089], [10.011, 4.077, 5.295], [7.649, 4.065, 7.484], [12.308, 3.855, 13.611], [9.1, 8.666, 10.627]]}}, "structure_relaxed_by_dft": {"cubic_cell_side_angstrom": 14.328, "positions_angstrom": {"As": [[13.115, 1.835, 2.834], [1.451, 11.197, 11.551], [2.464, 11.311, 3.637], [13.344, 0.286, 12.41], [3.34, 8.76, 5.65], [8.778, 1.727, 13.702], [7.553, 12.791, 5.292], [7.919, 3.002, 3.016], [14.133, 4.721, 10.072], [13.814, 5.184, 1.784], [2.371, 8.787, 14.045], [4.379, 1.61, 11.812], [7.51, 11.133, 8.66], [3.75, 6.395, 8.079]], "Se": [[3.689, 7.664, 12.394], [4.141, 2.701, 2.653], [11.851, 11.229, 7.992], [3.248, 4.83, 3.158], [3.074, 13.456, 8.754], [7.222, 4.882, 1.697], [6.371, 6.411, 12.708], [3.371, 3.165, 13.291], [3.591, 4.873, 10.008], [3.33, 9.103, 3.171], [3.898, 6.115, 1.258], [6.339, 3.089, 11.525], [12.641, 12.489, 11.558], [8.702, 4.651, 4.554], [8.481, 5.688, 11.866], [0.503, 12.527, 0.535], [6.224, 9.241, 7.752], [13.968, 9.708, 3.671], [5.37, 5.337, 6.6], [6.766, 2.201, 8.218], [2.525, 0.467, 5.444], [8.109, 1.543, 11.414], [12.991, 14.284, 6.81], [1.824, 3.464, 9.509], [6.144, 7.955, 9.727], [8.107, 8.836, 0.103], [12.846, 11.693, 4.292], [1.94, 5.716, 6.654], [6.585, 1.241, 0.453], [6.185, 11.737, 10.603], [11.447, 0.439, 1.768], [8.219, 12.459, 2.155], [1.324, 2.416, 5.167], [9.481, 13.659, 9.148], [12.752, 7.037, 0.662], [6.39, 12.899, 7.412], [14.194, 6.268, 3.836], [0.369, 9.405, 12.849], [3.445, 11.393, 12.915], [11.346, 8.857, 11.67], [1.071, 0.035, 9.566], [4.397, 12.677, 2.95], [5.339, 14.277, 13.311], [1.423, 0.285, 11.91], [9.643, 7.864, 8.225], [12.608, 1.562, 10.482], [11.501, 6.491, 8.568], [8.913, 9.447, 4.416], [0.866, 6.843, 10.294], [10.126, 14.078, 13.376], [1.762, 6.37, 0.219], [10.622, 3.179, 7.866], [5.93, 9.775, 0.081], [8.67, 12.463, 12.398], [5.844, 2.284, 4.171], [6.605, 9.141, 4.18], [1.217, 7.943, 6.41], [9.184, 11.151, 6.033], [2.506, 10.097, 9.622], [13.882, 10.228, 8.564], [11.744, 3.781, 2.336], [8.997, 0.419, 5.105], [13.854, 4.26, 12.468], [0.413, 2.161, 1.06], [11.636, 10.538, 0.554], [3.798, 0.896, 7.386], [2.787, 11.058, 6.035]], "Sn": [[5.675, 4.133, 14.074], [12.639, 12.487, 1.901], [13.053, 8.15, 9.804], [12.077, 7.87, 3.283], [9.043, 1.229, 7.531], [12.075, 13.577, 9.232], [6.153, 10.935, 2.379], [4.587, 9.749, 11.084], [9.203, 11.152, 0.212]], "Te": [[1.727, 0.105, 1.725], [10.348, 6.117, 13.719], [13.593, 2.412, 6.824], [11.056, 3.657, 5.238], [7.263, 4.711, 8.129], [11.367, 3.868, 12.355], [9.024, 8.63, 10.617]]}}, "structure_as_vasp_had_left_it": {"cubic_cell_side_angstrom": 14.329, "positions_angstrom": {"As": [[13.057, 1.852, 2.883], [1.34, 11.256, 11.884], [2.44, 11.332, 3.829], [13.371, 0.233, 12.489], [3.314, 8.604, 5.596], [8.818, 1.747, 13.604], [7.526, 12.74, 5.361], [7.949, 3.022, 3.045], [14.209, 4.895, 10.123], [13.678, 5.191, 1.756], [2.365, 8.716, 14.112], [4.379, 1.607, 11.861], [7.627, 11.191, 8.81], [3.705, 6.409, 8.02]], "Se": [[3.651, 7.639, 12.392], [4.19, 2.621, 2.648], [11.69, 11.409, 8.01], [3.227, 4.711, 3.19], [3.019, 13.434, 8.754], [7.196, 4.899, 1.749], [6.412, 6.378, 12.728], [3.382, 3.18, 13.326], [3.694, 4.895, 9.963], [3.192, 9.127, 3.159], [3.897, 6.094, 1.376], [6.333, 3.085, 11.528], [12.664, 12.474, 11.535], [8.673, 4.668, 4.61], [8.455, 5.564, 11.903], [0.476, 12.516, 0.671], [6.775, 9.026, 7.88], [13.953, 9.747, 3.749], [5.374, 5.384, 6.546], [6.727, 2.189, 8.178], [2.45, 0.459, 5.458], [8.068, 1.499, 11.348], [12.954, 0.081, 6.848], [1.852, 3.546, 9.593], [5.905, 7.919, 9.754], [8.046, 8.841, 0.228], [12.726, 11.666, 4.361], [1.836, 5.633, 6.668], [6.652, 1.297, 0.451], [6.222, 11.599, 10.71], [11.389, 0.434, 1.834], [8.107, 12.495, 2.161], [1.328, 2.454, 5.205], [9.512, 13.749, 9.231], [12.58, 7.16, 0.931], [6.405, 12.851, 7.496], [14.271, 6.128, 3.845], [0.305, 9.337, 13.047], [3.468, 11.357, 13.048], [11.508, 8.527, 11.131], [1.073, 0.129, 9.602], [4.308, 12.691, 3.006], [5.356, 14.295, 13.391], [1.446, 0.262, 11.945], [10.057, 7.752, 7.493], [12.662, 1.615, 10.622], [12.06, 6.57, 7.685], [8.762, 9.377, 4.265], [0.991, 7.014, 10.171], [10.134, 14.066, 13.386], [1.789, 6.309, 0.266], [10.597, 3.244, 7.933], [5.873, 9.794, 0.05], [8.691, 12.443, 12.42], [5.881, 2.241, 4.188], [6.453, 9.079, 4.061], [1.139, 7.863, 6.364], [9.067, 10.945, 6.006], [2.236, 10.308, 9.787], [13.812, 10.442, 8.019], [11.648, 3.783, 2.4], [9.053, 0.319, 5.177], [13.957, 4.57, 12.546], [0.326, 2.183, 1.083], [11.588, 10.569, 0.544], [3.772, 0.851, 7.376], [3.016, 10.911, 6.162]], "Sn": [[5.716, 4.113, 14.08], [12.564, 12.474, 1.964], [13.296, 8.244, 9.223], [12.144, 7.776, 3.647], [9.051, 1.268, 7.556], [12.115, 13.696, 9.283], [6.045, 10.953, 2.344], [4.405, 9.76, 11.054], [9.137, 11.147, 0.265]], "Te": [[1.663, 0.154, 1.812], [10.323, 6.288, 13.701], [13.598, 2.519, 6.887], [11.034, 3.685, 5.295], [7.196, 4.707, 8.133], [11.488, 4.035, 12.496], [9.303, 8.323, 9.903]]}}, "notes_on_the_results": {"why_null": "Values of youngs_modulus_gpa, bulk_modulus_gpa and shear_modulus_gpa that aren't known to be sound are left out."}, "run_times": ["melt and quench on a learned NEP in LAMMPS, and an anneal on PET-MAD-S 1.6, 6 runs (97 to 103 atoms): 721 to 1,012 s each on 4 vCPUs (Intel Xeon).", "r²SCAN+rVV10 relaxation in our DFT code, 6 runs (97 to 103 atoms): 79 to 822 s each on 8 vCPUs (AMD EPYC, Intel Xeon).", "r²SCAN optical spectrum and HSE06 levels in our DFT code, 6 runs (97 to 103 atoms): 133 to 330 s each on 16 vCPUs (AMD EPYC, Intel Xeon)."]}